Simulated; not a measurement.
{"formula": "Y2Ir4Ge3Si", "space_group": "P-4m2", "property": "Mössbauer parameters", "of": {"nucleus": "193Ir"}, "method": {"name": "r²SCAN", "program": "dft", "known_error": "These runs use's own PAW data, which differ from the ground state's."}, "notes": ["Spin–orbit coupling is left out, which can move the gradients at and beside Ir. In our tests it moved some heavy elements' by next to nothing, and Bi's in Bi₂Se₃ by over half."], "caution": "Some of these results are doubtful; see the notes after them.", "structure": {"cell": {"a": 4.175, "c": 10.013}, "sites": [["Y", "2g", 0, 0.5, 0.2549], ["Ir", "1a", 0, 0, 0], ["Ir", "1b", 0.5, 0.5, 0], ["Ir", "2g", 0, 0.5, 0.6253], ["Ge", "1c", 0.5, 0.5, 0.5], ["Ge", "2g", 0, 0.5, 0.8664], ["Si", "1d", 0, 0, 0.5]], "relaxed_in": "r²SCAN", "starting_structure": "a calculated one from the Alexandria database"}, "values": {"sites": {"Ir1": {"isomer_shift_mm_per_s": -0.52, "quadrupole_splitting_mm_per_s": 1.49, "Vzz_1e21_V_per_m2": 9.67, "asymmetry": 0, "Vzz_axis": "along c"}, "Ir2": {"isomer_shift_mm_per_s": -0.52, "quadrupole_splitting_mm_per_s": 1.57, "Vzz_1e21_V_per_m2": 10.2, "asymmetry": 0, "Vzz_axis": "along c"}, "Ir3": {"isomer_shift_mm_per_s": 1.03, "quadrupole_splitting_mm_per_s": 0.35, "Vzz_1e21_V_per_m2": 2.23, "asymmetry": 0.42, "Vzz_axis": "at right angles to c"}}, "mean_isomer_shift_mm_per_s": 0.25}, "ground_state": {"method": "r²SCAN", "program": "dft", "energy_above_hull_meV_per_atom": 29, "magnetic_order": "none"}, "notes_on_the_results": {"notes": ["The parameters are for atoms at rest. Velocities are for the γ ray of 73 keV. The splitting has the sign of eQVzz, for the ground level's tabulated quadrupole moment Q of +751 mb (Stone, IAEA, INDC(NDS)-0833, 2021). A site's number counts its element's sites in the structure's order.", "At Ir3, a coarser mesh of k-points changes the quadrupole splitting by 0.06 mm/s.", "By Löwdin's projections in the DFT code, Ir1's d orbitals hold 8.11 electrons, and dxy + dx²−y² − (dxz + dyz)/2 − dz² is −0.18, with z along the axis of Vzz; Ir2's d orbitals hold 8.11 electrons, and dxy + dx²−y² − (dxz + dyz)/2 − dz² is −0.18, with z along the axis of Vzz; Ir3's d orbitals hold 8.16 electrons, and dxy + dx²−y² − (dxz + dyz)/2 − dz² is +0.01, with z along the axis of Vzz. These counts move charge from anions to cations, so they compare only between sites with like neighbours, and to about 0.03 electron. A positive imbalance makes Vzz more positive, but uneven p orbitals, which aren't counted, often outweigh it.", "The isomer shift is against Ir metal, from the density at the nucleus by a straight line that is fitted to the measured shifts of 7 sites. So few sites make the known error itself unsure, and five of them are complex ions, which we calculated in salts of our own choice."]}, "run_times": {"this_property": ["r²SCAN single point with electric field gradients (10 atoms, 2,250 k-points): 1.8 min on 4 vCPUs (Intel Xeon).", "r²SCAN single point with electric field gradients on a coarser k-mesh as a check (10 atoms, 1,152 k-points): 2.4 min on 4 vCPUs (Intel Xeon).", "r²SCAN single point (10 atoms, 486 k-points): 39 s on 4 vCPUs (AMD EPYC).", "Together these used 20 vCPU-minutes."]}}